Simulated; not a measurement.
{"material": "amorphous Al₈₀La₁₅Ca₅ oxide", "family": "silicate glasses and oxynitrides", "design": {"base": "Al", "second": "La", "second_percent": 15, "third": "Ca", "third_percent": 5, "fourth": null, "fourth_percent": 0, "nitrogen": 0}, "nominal_atomic_percent": {"Al": 32.32, "Ca": 2.02, "La": 6.06, "O": 59.6}, "method": "One cell of this glass, which learned potentials quenched from the melt and DFT then relaxed. One cell's values scatter about the glass's. Springs kept the hot anions from pairing. So fast a quench leaves more disorder than a real glass has, and the composition may really crystallise or unmix. VASP then calculated the cells in r²SCAN+rVV10 at one k-point, without spin. A cell counts as relaxed if no force is over 0.15 eV/Å. A learned potential proposes how the ions follow a strain or a field, and directions in which it slides are pinned. That can leave one cell's modulus a fifth too high. The moduli are Voigt's averages, an upper bound. Neighbours are counted within 1.32 times the cation's usual distance to its three nearest anions, and their means are over the cations. The mean bond length averages each kind of bond's median. The formation energy is from the elements' crystals and molecules, whose runs had their own cutoff and k-meshes, with no correction. ε∞ and the Born charges are plain r²SCAN's. The spectrum is VASP's r²SCAN+U, with a U of 3 eV on La's 4f shell, in Dudarev's form. It is of independent electrons on a 2×2×2 mesh, with the empty bands raised by HSE06's shift from r²SCAN+U's levels. Tauc's line is fitted where α is 30,000 to 200,000 per cm, and no gap is given where it ends well below the cells' lowest transitions. The index is at 633 nm, from ε∞ in a finite field, with that spectrum's dispersion.", "check_against_measurements": {"summary": "Against measurements on dense films and bulk glasses of oxides and oxynitrides, this method's mean error, and its root-mean-square error in a change, were: density 1% low and 5% (45 cases); Young's modulus 18% low and 21% (29 cases); index 1% high and 3% (34 cases); dielectric constant κ 3% low and 37% (76 cases); Tauc gap 13% low and 23% (31 cases, and 1 with no value). Over amorphous materials of all sorts, they were 1% high and 2% for 50 bond lengths, and 1% high and 13% for 53 coordination numbers. No formation energy or thermal conductivity was compared. Those cases had no U on La, so the Tauc gap and the index with it haven't been compared with measurements.", "properties": {"density": {"bar": "met", "least_change_taken_as_resolved": "12%"}, "Young's modulus": {"bar": "missed, with an error in a change of 21% (23% among films), against a bar of 11% and 64% for predicting no change", "least_change_taken_as_resolved": "26%"}, "refractive index": {"bar": "missed, with an error in a change of 4.1% among films, against a bar of 3.5% and 19% for predicting no change", "least_change_taken_as_resolved": "7%"}, "dielectric constant κ": {"bar": "missed, with an error in a change of 37% (45% among films), against a bar of 15% and 90% for predicting no change", "least_change_taken_as_resolved": "45%"}, "Tauc gap": {"bar": "missed, with an error in a change of 23%, against a bar of 9% and 39% for predicting no change", "least_change_taken_as_resolved": "26%"}, "mean bond length": {"bar": "missed, with an error in a change of 2.7% among films, against a bar of 2% and 22% for predicting no change", "least_change_taken_as_resolved": "4%"}, "mean coordination number": {"bar": "missed, with an error in a change of 13% (15% among films), against a bar of 10% and 69% for predicting no change", "least_change_taken_as_resolved": "17%"}}}, "atoms_in_the_cell": {"Al": 32, "Ca": 2, "La": 6, "O": 59}, "density_g_per_cm3": 3.716, "youngs_modulus_gpa": 114.671, "mean_coordination": 4.775, "mean_bond_length_angstrom": 1.966, "formation_energy_ev_per_atom": -3.321, "static_dielectric_constant": 10.039, "refractive_index": 1.735, "tauc_gap_ev": 5.881, "bulk_modulus_gpa": 97.839, "shear_modulus_gpa": 43.947, "electronic_dielectric_constant": 2.955, "hse06_gap_between_levels_at_gamma_ev": 5.29, "failures": [], "structure_from_the_learned_potential": {"cubic_cell_side_angstrom": 10.686, "positions_angstrom": {"Al": [[7.237, 7.492, 10.05], [0.362, 8.513, 6.701], [4.163, 10.606, 1.008], [5.119, 6.545, 5.311], [1.777, 4.705, 3.038], [4.371, 4.101, 4.326], [7.186, 0.519, 3.946], [10.683, 4.673, 5.021], [2.965, 8.224, 6.07], [0.715, 7.006, 1.212], [4.458, 0.532, 8.343], [1.229, 6.932, 8.881], [5.202, 9.734, 5.639], [10.643, 1.583, 10.269], [8.409, 9.386, 1.794], [6.558, 8.563, 7.689], [4.457, 6.518, 8.501], [2.407, 2.56, 1.334], [7.844, 8.181, 4.571], [7.805, 1.489, 0.835], [1.889, 0.307, 6.54], [0.022, 7.457, 4.055], [2.271, 3.163, 6.116], [6.876, 2.275, 8.767], [8.516, 6.444, 1.901], [7.014, 5.219, 8.351], [1.118, 9.842, 2.253], [3.142, 5.467, 0.259], [8.532, 10.316, 9.45], [1.716, 3.806, 9.075], [4.639, 3.674, 7.195], [9.138, 6.763, 6.907]], "Ca": [[3.589, 1.121, 3.895], [9.543, 4.476, 10.196]], "La": [[1.856, 9.931, 9.688], [7.568, 4.476, 4.579], [9.579, 1.689, 6.774], [10.198, 1.705, 3.036], [4.103, 7.73, 2.439], [5.673, 3.842, 1.455]], "O": [[1.412, 1.297, 0.474], [4.163, 6.997, 6.836], [7.657, 9.567, 3.401], [7.885, 0.893, 8.424], [10.062, 10.061, 1.878], [5.265, 9.893, 7.468], [1.989, 8.257, 7.713], [3.01, 6.404, 9.445], [2.615, 9.62, 1.275], [1.334, 7.871, 5.306], [0.756, 5.258, 9.155], [5.27, 2.137, 8.003], [4.699, 5.873, 0.906], [7.735, 3.641, 8.053], [7.624, 4.999, 2.26], [3.889, 1.551, 1.621], [0.328, 10.241, 6.822], [2.089, 5.931, 1.612], [9.715, 3.286, 4.675], [2.754, 3.748, 10.596], [7.888, 8.778, 8.915], [6.703, 2.4, 10.511], [7.878, 10.468, 0.409], [9.958, 6.088, 1.012], [8.461, 0.988, 5.053], [5.42, 4.748, 5.908], [9.491, 7.991, 5.595], [9.651, 5.283, 6.238], [0.998, 7.845, 10.395], [0.983, 3.342, 2.183], [5.256, 4.91, 8.465], [5.581, 0.389, 4.615], [10.364, 7.424, 7.95], [0.317, 5.741, 3.66], [1.436, 0.416, 3.393], [6.863, 8.906, 5.957], [3.151, 10.055, 5.75], [0.945, 8.098, 2.636], [1.233, 1.822, 5.96], [3.887, 2.837, 5.566], [7.667, 5.796, 9.879], [1.711, 4.335, 4.994], [3.309, 3.706, 2.849], [6.747, 6.736, 4.537], [4.063, 5.837, 4.051], [4.445, 8.26, 4.837], [7.766, 7.852, 1.01], [10.226, 0.045, 9.524], [9.029, 7.459, 3.269], [7.578, 1.536, 2.538], [5.825, 3.394, 3.65], [9.363, 2.269, 0.552], [2.82, 3.78, 7.676], [5.719, 7.616, 9.068], [2.748, 0.723, 7.997], [0.326, 2.717, 8.987], [4.266, 10.645, 9.966], [7.444, 6.613, 7.317], [5.187, 9.537, 1.884]]}}, "structure_relaxed_by_dft": {"cubic_cell_side_angstrom": 10.673, "positions_angstrom": {"Al": [[7.232, 7.47, 10.037], [0.363, 8.496, 6.692], [4.156, 10.602, 1.002], [5.118, 6.534, 5.305], [1.777, 4.714, 3.028], [4.35, 4.097, 4.325], [7.182, 0.523, 3.941], [10.667, 4.677, 5.007], [2.968, 8.208, 6.06], [0.713, 7.008, 1.216], [4.449, 0.529, 8.324], [1.221, 6.923, 8.876], [5.203, 9.724, 5.636], [10.632, 1.581, 10.26], [8.401, 9.374, 1.792], [6.55, 8.545, 7.681], [4.45, 6.507, 8.496], [2.405, 2.565, 1.338], [7.835, 8.169, 4.566], [7.798, 1.488, 0.836], [1.883, 0.309, 6.505], [0.027, 7.454, 4.052], [2.256, 3.162, 6.111], [6.862, 2.265, 8.749], [8.502, 6.435, 1.91], [7.011, 5.196, 8.335], [1.122, 9.833, 2.249], [3.136, 5.465, 0.257], [8.521, 10.291, 9.44], [1.712, 3.8, 9.066], [4.626, 3.666, 7.191], [9.113, 6.761, 6.902]], "Ca": [[3.629, 1.131, 3.868], [9.542, 4.47, 10.224]], "La": [[1.851, 9.926, 9.663], [7.55, 4.439, 4.565], [9.563, 1.663, 6.781], [10.202, 1.701, 3.044], [4.104, 7.72, 2.434], [5.656, 3.822, 1.455]], "O": [[1.414, 1.297, 0.479], [4.165, 6.986, 6.829], [7.659, 9.558, 3.4], [7.864, 0.878, 8.416], [10.053, 10.052, 1.881], [5.256, 9.872, 7.463], [1.987, 8.241, 7.702], [2.998, 6.401, 9.434], [2.614, 9.617, 1.262], [1.336, 7.853, 5.298], [0.749, 5.251, 9.162], [5.256, 2.128, 7.987], [4.698, 5.862, 0.9], [7.716, 3.618, 8.006], [7.617, 4.983, 2.258], [3.895, 1.564, 1.604], [0.325, 10.226, 6.796], [2.086, 5.93, 1.605], [9.694, 3.293, 4.659], [2.744, 3.749, 10.583], [7.885, 8.755, 8.904], [6.701, 2.4, 10.493], [7.869, 10.455, 0.411], [9.945, 6.088, 1.021], [8.467, 0.986, 5.038], [5.4, 4.736, 5.898], [9.478, 7.991, 5.594], [9.622, 5.288, 6.212], [0.991, 7.845, 10.386], [0.973, 3.35, 2.175], [5.249, 4.899, 8.457], [5.591, 0.403, 4.632], [10.354, 7.406, 7.939], [0.322, 5.742, 3.647], [1.465, 0.42, 3.388], [6.864, 8.894, 5.952], [3.154, 10.04, 5.735], [0.951, 8.096, 2.636], [1.207, 1.829, 5.954], [3.869, 2.829, 5.563], [7.663, 5.771, 9.864], [1.708, 4.333, 4.982], [3.299, 3.702, 2.836], [6.745, 6.72, 4.533], [4.043, 5.833, 4.052], [4.455, 8.249, 4.831], [7.762, 7.84, 1.009], [10.21, 0.049, 9.507], [9.02, 7.446, 3.274], [7.564, 1.546, 2.537], [5.794, 3.367, 3.647], [9.354, 2.263, 0.557], [2.812, 3.786, 7.668], [5.705, 7.607, 9.07], [2.744, 0.725, 7.965], [0.325, 2.708, 8.974], [4.265, 10.633, 9.949], [7.42, 6.608, 7.318], [5.168, 9.559, 1.924]]}}, "run_times": ["melt and quench on the learned potential PET-MAD-S 1.6 (with VASP's single points, to correct its pressure), 6 runs (99 atoms): 4,922 to 5,041 s each on 4 vCPUs (AMD EPYC).", "r²SCAN+rVV10 relaxation in VASP, 6 runs (99 atoms): 237 to 470 s each on 16 vCPUs (AMD EPYC, Intel Xeon).", "r²SCAN response to a field in VASP, 4 runs (99 atoms): 970 to 1,777 s each on 16 vCPUs (AMD EPYC, Intel Xeon).", "r²SCAN+rVV10 force constants in VASP, 4 runs (99 atoms): 566 to 675 s each on 16 vCPUs (AMD EPYC, Intel Xeon).", "r²SCAN+rVV10 elastic constants in VASP, 6 runs (99 atoms): 755 to 1,412 s each on 16 vCPUs (AMD EPYC, Intel Xeon).", "HSE06 levels in VASP, 4 runs (99 atoms): 205 to 262 s each on 16 vCPUs (AMD EPYC).", "r²SCAN+U levels in VASP, 4 runs (99 atoms): 139 to 189 s each on 4 vCPUs (AMD EPYC).", "r²SCAN+U optical spectrum in VASP, 4 runs (99 atoms): 419 to 557 s each on 16 vCPUs (AMD EPYC, Intel Xeon)."]}